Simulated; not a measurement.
{"step": "IrF3* → IrF2* + F*", "face": "Ir(111)", "about": "Part of a network of reactions for the thermal atomic layer deposition of Ir on itself. The slab was cut from the crystal at rev-vdW-DF2's lattice (a = 3.859 Å), and is 11.1 Å thick, with its lowest 67% of atoms held. In rev-vdW-DF2's tests of this slab with Cl, CO and an adatom, a finer k-mesh than the energies' moved an energy of adsorption by up to 0.02 eV (1.0%), a wider cell (where the site was the same) by 0.05 eV (2.3%), and more held layers by 0.06 eV (2.9%), where the percentages are of those energies' mean size.", "method": "Plane-wave PAW DFT in our DFT code. rev-vdW-DF2 made the structures and vibrations, from starts that learned potentials proposed, and r²SCAN+rVV10, optB88-vdW and RPBE are single points on those structures. optB88-vdW is close kin to rev-vdW-DF2, so their agreement shows little, and RPBE has no dispersion, so it binds large fragments too weakly. A star marks what is adsorbed. Each fragment is alone in its cell on a clean face, where a film that grows is crowded and rough. Energies are electronic, with no zero-point energy unless they say so. The slab is Ir96, with its lowest 64 atoms held, in a cell of 1.03 nm² by 27.5 Å, with a dipole correction. Its k-mesh is 2×2 shifted for structures and 3×3 shifted for energies, which are extrapolated from a Gaussian smearing of 0.2 eV. Each energy had a search for lower electronic states. rev-vdW-DF2's also tested for a magnet, and the other methods have spin only where it found one. Wavenumbers are with the slab held still, so by the reduced mass the stretch of a bond to one of its atoms is too low, by up to about half where that atom is much the lighter. Reactants and products are each at their lowest found, and apart, from runs that aren't among those timed here. Atoms count as bonded within 1.22 times the sum of their covalent radii plus 0.1 Å, and hollows of different stacking aren't told apart.", "search": "The learned potential PET-MAD began 18 scans and 40 guesses with the bonds half made, and refined the lowest, which it also tried at 24 other places. DFT tried 2 of the lowest paths, and a lower one may exist. Moves between sites and conformers are taken to be faster than the step. One calculator jumped between all these structures, which is the likely cause of any warning on its trajectory's energy.", "known_errors": ["Against 15 barriers of small molecules on Ru, Rh, Ir and NiAl, derived from measurements (three are those of functionals that match molecular beams, one of them RPBE), the mean absolute error was 0.41 eV (46% of the mean size) in rev-vdW-DF2, 0.50 (55%) in r²SCAN+rVV10, 0.35 (39%) in optB88-vdW and 0.16 (18%) in RPBE. On average rev-vdW-DF2 put the 7 from the gas 0.56 eV (77%) too low, the 5 splittings on the surface 0.29 eV (31%) too low and the 3 recombinations 0.28 eV (22%) too high. In rev-vdW-DF2, 29 differences between them of over 0.2 eV (0.87 on average) were 58% off, and 86% had the right sign. So rev-vdW-DF2 missed our pass mark (0.2 eV and 25%, with differences under 50% off and 85% right in sign). RPBE met it. Trends between faces are barely tested. No measured case had a halogen, a precursor or a large ligand, or was on Mo or a silicide.", "In all 26 whole reactions that were checked against tabulated enthalpies (of metal halides, carbonyls and RuO₄), all four methods put the way from the gaseous precursor to the film too far uphill, by a mean 1.6 to 1.9 eV a molecule (47% to 57% of the mean size). Their spread doesn't show this error, and how it's shared among the steps is unknown.", "A random 162 steps were searched again on PET-MAD alone, about three times as hard and from another seed. In rev-vdW-DF2 its top was over 0.1 eV lower (about 14% of a typical barrier) in 24, and that much higher in 11. Only 10 of the lower ones were converged saddles that lead to the products, and those were at most 0.5 eV lower.", "As a test of the program alone, VASP made r²SCAN+rVV10 single points on the same structures for 1099 steps of smaller fragments without spin. Its barriers differed from our DFT code's by a mean 0.004 eV (0.6% of their mean size), and by at most 0.03."], "outcome": "The top is a saddle that was converged on DFT's forces, with a negative curvature along its mode. DFT relaxations from its two sides gave the structures before and after it. Those could stop at 0.05 eV/Å, so either may be a shelf and no true minimum.", "top_above_the_reactants_eV": {"rev-vdW-DF2": 0.56, "r²SCAN+rVV10": 0.71, "optB88-vdW": 0.57, "RPBE": 0.43, "range": "0.28 eV, 49% of their mean size (0.15 eV without RPBE)"}, "reaction_energy_eV": {"rev-vdW-DF2": 0.24, "r²SCAN+rVV10": 0.44, "optB88-vdW": 0.26, "RPBE": 0.02, "range": "0.42 eV, 175% of their mean size (0.20 eV without RPBE)", "signs": "too near zero to tell"}, "rates": {"about": "By transition-state theory, at kT/h over the highest in free energy of the top and the two sides, with no tunnelling, diffusion or count of equivalent paths. Where two fragments meet, a constant is per site, and is to be multiplied by both coverages. The adsorbate's atoms vibrate harmonically on a rigid slab, with imaginary modes and those under 50 cm⁻¹ raised to that, which understates the entropy of what is loosely bound.", "°C": [200, 300, 400], "forward": {"rev-vdW-DF2_zero_point_change_to_the_top_eV": -0.03, "rev-vdW-DF2_prefactor_over_the_top_at_300_°C_per_s": "2.0e+13", "log10_rate_constant_per_s": {"rev-vdW-DF2": [7.6, 8.6, 9.3], "r²SCAN+rVV10": [5.9, 7.2, 8.2], "optB88-vdW": [7.5, 8.5, 9.3], "RPBE": [9.0, 9.8, 10.3], "range": [3.1, 2.6, 2.1], "range_without_RPBE": [1.7, 1.4, 1.1]}}, "backward": {"rev-vdW-DF2_zero_point_change_to_the_top_eV": 0.0, "rev-vdW-DF2_prefactor_over_the_top_at_300_°C_per_s": "1.5e+12", "log10_rate_constant_per_s": {"rev-vdW-DF2": [8.8, 9.4, 9.8], "r²SCAN+rVV10": [9.3, 9.8, 10.2], "optB88-vdW": [8.9, 9.5, 9.9], "RPBE": [7.9, 8.6, 9.2], "range": [1.4, 1.2, 1.0], "range_without_RPBE": [0.5, 0.4, 0.4]}}}, "in_rev-vdW-DF2": {"apart": {"IrF3*": "Ir to 2 Ir; F to 1 Ir (×2)", "IrF2*": "Ir to 3 Ir", "F*": "F to 1 Ir"}, "along_the_path": {"before": {"eV_against_the_top_on_the_structures_mesh": -0.56, "parting_Ir1–F4_Å": 2.02, "bonded": "Ir to 2 Ir; F to 1 Ir (×2)"}, "top": {"eV_against_the_top_on_the_structures_mesh": 0.0, "parting_Ir1–F4_Å": 2.69, "bonded": "Ir to 3 Ir; F to 1 Ir"}, "after": {"eV_against_the_top_on_the_structures_mesh": -0.17, "parting_Ir1–F4_Å": 3.42, "bonded": "Ir to 3 Ir; F to 1 Ir"}}, "at_the_top": {"bonds_to_the_slab_Å": {"Ir1–Ir(s)": [2.46, 2.46, 2.67], "F4–Ir(s)": [1.99]}, "own_bonds_Å": {"Ir1–F2": 1.93, "Ir1–F3": 1.88}, "bader_charge_e": -0.69, "bader_charges_e": {"Ir1": 0.9, "F2": -0.53, "F3": -0.49, "F4": -0.57}, "work_function_eV": {"clean": 5.75, "with_it": 6.71}, "d_band_centre_of_the_bonded_atoms_when_clean_eV": -2.13, "largest_move_of_a_slab_atom_Å": 0.1, "wavenumbers_cm-1": "135i 49 64 65 117 126 137 152 252 463 515 610", "structure_Å": "Ir1 0.00 0.00 1.99; F2 1.47 -0.86 2.89; F3 -0.55 0.32 3.76; F4 -2.33 1.34 2.02; Ir(s) -1.22 -0.95 0.07; Ir(s) 1.58 -0.91 0.05; Ir(s) 0.21 1.53 0.07; Ir(s) -2.56 1.48 0.05"}}, "run_times": ["a search for a fragment's poses with the learned potential PET-MAD (100 atoms): 312 s on 16 vCPUs (AMD EPYC).", "a search for a step's saddles with the learned potential PET-MAD, 2 runs (100 atoms): 529 to 542 s each on 16 vCPUs (AMD EPYC).", "rev-vdW-DF2 search for a saddle and its ends in our DFT code, with the learned potential PET-MAD choosing the steps (100 atoms): 703 s on 16 vCPUs (AMD EPYC).", "rev-vdW-DF2 relaxation of a slab in our DFT code (96 atoms): 58 s on 16 vCPUs (AMD EPYC).", "rev-vdW-DF2 single point on a slab in our DFT code, with a search for lower electronic states, 3 runs (96 to 100 atoms): 30 to 517 s each on 16 vCPUs (AMD EPYC).", "r²SCAN+rVV10 single point on a slab in our DFT code, with a search for lower electronic states, 2 runs (96 to 100 atoms): 206 s each on 16 vCPUs (AMD EPYC).", "optB88-vdW single point on a slab in our DFT code, with a search for lower electronic states, 2 runs (96 to 100 atoms): 52 to 64 s each on 16 vCPUs (AMD EPYC).", "RPBE single point on a slab in our DFT code, with a search for lower electronic states, 2 runs (96 to 100 atoms): 39 to 43 s each on 16 vCPUs (AMD EPYC).", "rev-vdW-DF2 force constants of an adsorbate by finite differences in our DFT code (100 atoms): 466 s on 16 vCPUs (AMD EPYC)."]}